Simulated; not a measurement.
{"formula": "Pr4As3", "space_group": "I-43d", "property": "plasma frequency and Fermi velocity", "method": {"name": "r²SCAN+rVV10", "program": "Our DFT code and BoltzTraP2 26.3.1", "known_error": "In our tests on 28 metals, its plasma frequencies missed the measured ones by 13% in the median and were mostly too high, most of all in the magnets Fe and FeSn, at 1.7 and 2.6 times the measured."}, "notes": ["BoltzTraP2 interpolated the bands from 161 irreducible k-points. The sums over the Fermi surface are at 300 K, without spin–orbit coupling. The plasma frequency is Drude's, unscreened. All electrons are taken to have one mean free path λ, which isn't calculated. Correlations that make electrons heavier are left out.", "The remaining notes are on the crystal's structure and ground state.", "Pr is calculated as trivalent, with its 4f electrons held in the core, so their moment and levels are left out. Its PAW file is pslibrary's, regenerated with an added f projector that was set by agreement with VASP."], "values": {"plasma_frequency_eV": 2.52, "rms_fermi_velocity_1e5_m_per_s": 2.58, "resistivity_times_mean_free_path_1e-16_ohm_m2": 21.0}, "structure": {"cell": {"a": 9.065}, "sites": [["Pr", "16c", 0.0665, 0.0665, 0.0665], ["As", "12a", 0.375, 0, 0.25]], "relaxed_in": "r²SCAN+rVV10", "starting_structure": "a calculated one from the Materials Project"}, "ground_state": {"method": "r²SCAN+rVV10", "program": "our DFT code", "energy_above_hull_meV_per_atom": 33, "magnetic_order_without_4f_moments": "none"}, "notes_on_the_results": {"notes": ["On their own k-mesh, these sums have 0.97 states per eV and atom at the Fermi level."]}, "run_times": {"this_property": ["Our DFT code, r²SCAN+rVV10 single point with band energies (14 atoms, 5×5×5 k-mesh, bands at 16 k-points): 27 s on 4 vCPUs (AMD EPYC).", "Our DFT code, r²SCAN+rVV10 single point with band energies, 6 runs (14 atoms, 5×5×5 k-mesh): from 10 s (bands at 34 k-points) to 55 s (bands at 320 k-points) on 16 vCPUs (AMD EPYC), summing to 3.5 min.", "BoltzTraP2, band interpolation and Boltzmann transport, 4 runs (14 atoms, 6 bands): from 3 s (72 irreducible k-points) to 4 s (161 irreducible k-points) on 4 vCPUs (AMD EPYC), summing to 15 s.", "Together these used 58 vCPU-minutes."]}}